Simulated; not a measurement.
{"formula": "HfB2", "space_group": "P6/mmm", "property": "relaxed structure and ground state", "method": {"name": "BEEF-vdW", "program": "VASP 6.6.1", "in_general": "The crystal is relaxed with density functional theory in VASP, a plane-wave PAW code, using BEEF-vdW, a nonlocal van der Waals functional that was trained on molecules, solids and surfaces, with spin. DFT starts from a learned potential's guess (PET-MAD or PET-OMat) where that lies near the starting structure, and from the starting structure too where the guess goes far. A few collinear magnetic orders are tried wherever a moment survives, and the relaxation keeps the starting symmetry unless such an order lowers it. All this is at 0 K, for perfectly ordered crystals, without zero-point energy, spin–orbit coupling or a Hubbard U. VASP gives the energies, forces and stresses, and our own optimiser moves the atoms and the cell, with the stress corrected for the finite cutoff."}, "values": {"volume_Å3_per_atom": 9.96, "density_g_per_cm3": 11.12, "formation_energy_eV_per_atom": -1.011, "band_gap_eV": 0.0, "magnetic_order": "none"}, "structure": {"cell": {"a": 3.144, "c": 3.491}, "sites": [["Hf", "1a", 0, 0, 0], ["B", "2d", "1/3", "2/3", 0.5]], "relaxed_in": "BEEF-vdW", "starting_structure": "a measured one from the Crystallography Open Database", "before_relaxation": {"space_group": "P6/mmm", "cell": {"a": 3.14, "c": 3.48}, "sites": [["Hf", "1a", 0, 0, 0], ["B", "2d", "1/3", "2/3", 0.5]]}}, "measured": ["Measured at an unlisted temperature: a = 3.140 Å and c = 3.480 Å (Holleck, Journal of Nuclear Materials, 1967; COD 1510711). The relaxed volume is 0.6% larger."], "notes_on_the_results": {"notes": ["Relaxed HfB₂: space group P6/mmm, 3 atoms in the primitive cell, 9.96 Å³ per atom, 11.12 g/cm³", "Neighbours: Hf has 12 B at 2.52 Å and 8 Hf (6 at 3.14 and 2 at 3.49 Å). B has 3 B at 1.82 Å and 6 Hf at 2.52 Å.", "Formation energy: −1.011 eV per atom, from hcp Hf (space group P6_3/mmc) and α-rhombohedral B (space group R-3m).", "Magnetism: no moments. No lower state came from starting with parallel spins.", "Band gap (BEEF-vdW): none, so it is a metal. Its electrons could fill whole bands, but these overlap the next by at least 1.40 eV. The density of states at the Fermi level, averaged over about 0.1 eV, is 0.09 per eV per atom."]}, "run_times": {"this_calculation": ["VASP, BEEF-vdW single point, 3 runs (3 atoms, light settings): from 14 s (180 k-points, spin-polarised) to 24 s (900 k-points, spin-polarised) on 16 vCPUs, summing to 55 s.", "The learned potential PET-OMat, finite-difference Hessian to precondition DFT's relaxation, 2 runs (3 atoms): 8 to 10 s each on 4 vCPUs (AMD EPYC).", "VASP, BEEF-vdW relaxation, 2 runs (3 atoms, 3 steps): 42 s (900 k-points) and 58 s (4,335 k-points) on 16 vCPUs.", "VASP, BEEF-vdW single point with band energies (3 atoms, 1,617 k-points, bands at 288 k-points): 28 s on 16 vCPUs (Intel Xeon).", "Together these used 50 vCPU-minutes."]}}